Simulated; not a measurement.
{"formula": "LaPO4", "space_group": "P2_1/c", "property": "the band gap in LAK, TASK, mTASK or HLE17, semilocal stand-ins for a hybrid", "method": {"name": "a meta-GGA made for gaps, starting from the crystal as relaxed in r²SCAN", "program": "VASP 6.6.1", "settings": {"functional": "TASK"}, "run_in": "TASK", "in_general": "Each meta-GGA is self-consistent on the ground state's structure and magnetic order, without spin–orbit coupling. In our tests against measured gaps, mean errors for s–p semiconductors and wide-gap insulators were: TASK +0.1 and −0.5 eV, mTASK +0.4 and +0.5, LAK −0.2 and −2.4, HLE17 −0.3 and −1.7, and r²SCAN −0.6 and −2.5. All were low for oxides with empty d shells, and TASK averaged −0.7 in oxides and fluorides. VASP gives the levels, and our own scripts find the band edges. Any check in GPAW calls Libxc through a wrapper of our own for LAK and HLE17, and makes some of its PAW files afresh."}, "values": {"band_gap_in_TASK_in_eV": 6.04, "excess_of_the_least_direct_gap_over_the_band_gap_in_TASK_in_eV": 0}, "structure": {"cell": {"a": 6.511, "b": 7.098, "c": 8.299, "beta": 126.42}, "sites": [["La", "4e", 0.1818, 0.16, 0.2826], ["P", "4e", 0.3078, 0.6637, 0.1953], ["O", "4e", 0.1172, 0.6694, 0.6194], ["O", "4e", 0.1959, 0.5078, 0.2507], ["O", "4e", 0.3292, 0.6074, 0.0264], ["O", "4e", 0.4187, 0.215, 0.1291]], "relaxed_in": "r²SCAN", "starting_structure": "a measured one from the Crystallography Open Database"}, "notes_on_the_results": {"notes": ["Band gap in TASK, by VASP, on the structure that r²SCAN gave: 6.04 eV, direct, at the zone-boundary point k = (0.5, 0, 0). Here k is in the reciprocal axes of the conventional cell.", "Band gap in r²SCAN itself, by our DFT code in the ground state: 5.37 eV, indirect, from the zone-boundary point k = (0.5, 0, 0) to a point near k = (0.32, 0, −0.37)."]}, "run_times": {"this_calculation": ["VASP, TASK ground state and band-edge search (24 atoms, 36 k-points): 18 min on 16 vCPUs (AMD EPYC)."]}}